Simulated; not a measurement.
{"formula": "CsH2PO4", "space_group": "P2_1/m", "property": "the thermal expansion, the Grüneisen parameter, and the volume and bulk modulus when warm", "method": {"name": "quasi-harmonic phonons, starting from the crystal as relaxed in r²SCAN", "program": "The DFT code; the learned potential PET-OMAD; the learned potential PET-MAD; the learned potential PET-OMat", "settings": {"functional": "PBEsol", "axes": true}, "run_in": "PBEsol", "in_general": "Phonons at a few wavevectors are calculated with the crystal pulled and pushed, after relaxing it in the chosen functional. Grüneisen's relation gives the expansion, at the volume of 0 K. Further anharmonicity and magnetic disorder are left out. For 50 simple crystals at 300 K, PBEsol and r²SCAN were typically 5–10% off measurement, and one time in ten a quarter off (Adachi, 2009; Corruccini and Gniewek, 1961; others). The DFT code gives the forces and stresses. Our own scripts take the compliance and the phonons by finite differences, and sum over the modes. Learned potentials, on structures that they relaxed, usually guide the choice of wavevectors and swelling.", "caveats": ["In the real crystal, the H of each of the shortest hydrogen bonds lies in one of two places at random. Here it lies midway between them."]}, "structure": {"cell": {"a": 4.916, "b": 6.296, "c": 7.907, "beta": 108.39}, "sites": [["Cs", "2e", 0.4717, 0.25, 0.7341], ["H", "2a", 0, 0, 0], ["H", "2e", 0.676, 0.25, 0.3502], ["P", "2e", 0.028, 0.25, 0.2325], ["O", "2e", 0.3477, 0.25, 0.3191], ["O", "2e", 0.8908, 0.25, 0.3885], ["O", "4f", 0.0851, 0.5486, 0.8792]], "relaxed_in": "r²SCAN", "starting_structure": "a calculated one from the Materials Project"}, "values": {"mean_linear_thermal_expansion_at_300_K_by_PBEsol_in_10⁻⁶/K": null, "mean_linear_thermal_expansion_from_300_to_1000_K_by_PBEsol_in_10⁻⁶/K": null, "mean_Grüneisen_parameter_at_300_K_by_PBEsol": null, "thermal_pressure_coefficient_at_300_K_by_PBEsol_in_MPa/K": null, "Reuss_bulk_modulus_at_300_K_by_PBEsol_in_GPa": null, "heat_capacity_at_constant_pressure_at_300_K_by_PBEsol_in_J/(K·mol_of_atoms)": null, "volume_at_300_K_with_vibrations_by_PBEsol_in_Å³_per_atom": null, "mean_linear_thermal_expansion_at_300_K_in_the_full_quasi-harmonic_approximation_by_PBEsol_in_10⁻⁶/K": null, "share_of_the_positive_part_of_the_expansion_at_300_K_that_modes_with_a_negative_Grüneisen_parameter_cancel_by_PBEsol_in_%": null, "thermal_expansion_along_a_at_300_K_by_PBEsol_in_10⁻⁶/K": null, "thermal_expansion_along_b_at_300_K_by_PBEsol_in_10⁻⁶/K": null, "thermal_expansion_along_c_at_300_K_by_PBEsol_in_10⁻⁶/K": null, "lowest_thermal_expansion_in_any_direction_at_300_K_by_PBEsol_in_10⁻⁶/K": null, "highest_thermal_expansion_in_any_direction_at_300_K_by_PBEsol_in_10⁻⁶/K": null}, "notes_on_the_results": {"notes": ["Thermal expansion, quasi-harmonic to first order, in the DFT code with PBEsol, after relaxing the crystal again in that method, to 14.47 Å³ per atom. There is no quasi-harmonic expansion, since the crystal is unstable at the volume that it has at rest, with an imaginary mode of 438i cm⁻¹ at q = (0, 0, 1/2), which has 55% of its kinetic energy on H. Here q is in the reciprocal axes of the conventional cell."]}, "run_times": {"this_calculation": ["PBEsol single point, 317 runs: from 4 s (16 atoms, 54 k-points) to 17 s (32 atoms, 24 k-points) on 4 vCPUs (AMD EPYC), summing to 59 min.", "PBEsol single point, 6 runs: from 5 s (16 atoms, 162 k-points) to 20 s (32 atoms, 90 k-points) on 16 vCPUs, summing to 62 s.", "PBEsol relaxation (16 atoms, 54 k-points, 8 steps): 9 s on 4 vCPUs (AMD EPYC).", "The learned potential PET-OMAD, relaxation, and quasi-harmonic phonons in supercells (16-atom unit cell): 1.7 min on 16 vCPUs (AMD EPYC).", "The learned potential PET-MAD, relaxation, and quasi-harmonic phonons in supercells (16-atom unit cell): 2.1 min on 16 vCPUs (AMD EPYC).", "The learned potential PET-OMat, relaxation, and quasi-harmonic phonons in supercells (16-atom unit cell): 82 s on 16 vCPUs (Intel Xeon).", "The learned potential PET-MAD, search for soft phonons and shears in small supercells, with nothing relaxed (16-atom unit cell, 8 irreducible q-points): 61 s on 4 vCPUs (Intel Xeon).", "The learned potential PET-OMat, search for soft phonons and shears in small supercells, with nothing relaxed (16-atom unit cell, 8 irreducible q-points): 46 s on 4 vCPUs (Intel Xeon).", "Together these used 5.7 vCPU-hours."]}}